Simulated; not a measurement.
{"formula": "LiCoO2", "space_group": "R-3m", "property": "the elastic constants, and the bulk, shear and Young's moduli, in HSE06+D3", "method": {"name": "small strains in HSE06, starting from the crystal as relaxed in HSE06+D3", "program": "dft", "run_in": "HSE06+D3", "as_run": ["The DFT code strained the relaxed crystal in HSE06+D3. Its stresses are corrected for a coarse k-mesh by runs of r²SCAN+rVV10."], "by_quantity": ["bulk modulus: HSE06+D3, Hill's mean"], "in_general": "The crystal is relaxed in HSE06, with D3 dispersion if its ground state is in HSE06+D3 or has layers, chains or molecules, and strained slightly along each independent direction, in its magnetic order. Each cell's atoms are relaxed on a coarse k-mesh, and r²SCAN's change of stress on a fine one corrects for that, except in magnetic, correlated or nearly gapless insulators. The moduli are Hill's means at 0 K. The DFT code relaxes the crystal and each strained cell's atoms, and gives the stresses. Our own scripts combine them and fit the constants."}, "notes": ["The DFT code strained the relaxed crystal in HSE06+D3. Its stresses are corrected for a coarse k-mesh by runs of r²SCAN+rVV10."], "values": {"bulk_modulus_in_HSE06+D3_in_GPa": 181, "shear_modulus_in_HSE06+D3_in_GPa": 117, "Young's_modulus_in_HSE06+D3_in_GPa": 288}, "structure": {"cell": {"a": 2.774, "c": 13.759}, "sites": [["Li", "3a", 0, 0, 0], ["Co", "3b", 0, 0, 0.5], ["O", "6c", 0, 0, 0.2403]], "relaxed_in": "HSE06+D3", "starting_structure": "a measured one from the Crystallography Open Database"}, "notes_on_the_results": {"notes": ["Elastic constants in GPa (atoms relaxed under strains of about 1%, x along a and y in the plane of a and b): C₁₁ = 443, C₁₂ = 115, C₁₃ = 75.0, C₃₃ = 268, C₄₄ = 79.0, C₁₄ = −2.0.", "A polycrystal, by Hill's mean: bulk modulus 181 GPa, shear modulus 117 GPa, Young's modulus 288 GPa, Poisson's ratio 0.23.", "Held at the hybrid's lattice and not its own, and with its atoms relaxed, r²SCAN+rVV10 gives a bulk modulus of 191 GPa and a shear modulus of 115 GPa."]}, "run_times": {"this_calculation": ["r²SCAN+rVV10 relaxation in a fixed cell for the elastic constants, 5 runs (4 atoms, 784 k-points): from 9 s (3 steps) to 18 s (4 steps) on 4 vCPUs (Intel Xeon), summing to 74 s.", "HSE06+D3 relaxation in a fixed cell for the elastic constants, 4 runs (4 atoms, 196 k-points): from 8 s (1 step) to 2.1 min (3 steps) on 16 vCPUs, summing to 3.6 min.", "r²SCAN+rVV10 single point for the elastic constants, 8 runs (4 atoms): from 2 s (196 k-points) to 8 s (784 k-points) on 4 vCPUs (Intel Xeon), summing to 28 s.", "Together these used 64 vCPU-minutes."]}}